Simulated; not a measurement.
{"formula": "YCu2Si2", "space_group": "I4/mmm", "property": "shifts of the vibrations at Γ with pressure", "method": {"name": "harmonic modes at Γ, from force constants by perturbation theory in r²SCAN, in cells with 2% less and more volume, with the shape and atoms relaxed", "program": "The DFT code, with our own scripts for the modes and their slopes", "known_error": "In our only test on a metal, Sb, the slope was nearly twice the measured one, while in 14 insulators without moments, half of 62 measured slopes, all under 10 cm⁻¹ per GPa, were met within 0.4."}, "notes": ["A Grüneisen parameter is −d ln ν/d ln V, and a slope is that times the frequency over the bulk modulus, both at zero pressure and 0 K.", "In our tests, two codes' Grüneisen parameters differed by up to 0.15 for lines above 170 cm⁻¹, and mostly by up to 0.4 for those from 90 to 150, and none under 90 was compared. For a line near 90 cm⁻¹ that pressure softens fast, they were −5.9 and −4.4.", "In our tests on 20 non-magnetic metals in r²SCAN, 1.5 times the k-points along each axis changed the highest line's Grüneisen parameter by 3% or less in 18, and by 10 and 14% in the other two.", "The k-points can move a metal's low modes far: in our tests a denser mesh raised one by half in one metal, and made a large imaginary one real in another."], "caution": "Some of these results are doubtful; see the notes after them.", "values": {"highest_mode_slope_cm-1_per_GPa": 5.9, "highest_mode_gruneisen_parameter": 1.66, "least_gruneisen_parameter_of_modes_from_50_cm-1": 1.6, "modes": [{"frequency_cm-1": 119, "symmetry": "Eg", "allowed_in": "Raman", "gruneisen_parameter": 2.1, "slope_cm-1_per_GPa": 2.0, "kinetic_energy_and_motion": "Cu 84%, Si 16%"}, {"frequency_cm-1": 151, "symmetry": "A2u", "allowed_in": "infrared", "gruneisen_parameter": 2.2, "slope_cm-1_per_GPa": 2.7, "kinetic_energy_and_motion": "Y 67%, Cu 22%"}, {"frequency_cm-1": 155, "symmetry": "B1g", "allowed_in": "Raman", "gruneisen_parameter": 2.1, "slope_cm-1_per_GPa": 2.6, "kinetic_energy_and_motion": "Cu 100%"}, {"frequency_cm-1": 159, "symmetry": "Eu", "allowed_in": "infrared", "gruneisen_parameter": 2.1, "slope_cm-1_per_GPa": 2.6, "kinetic_energy_and_motion": "Y 62%, Cu 38%"}, {"frequency_cm-1": 284, "symmetry": "A2u", "allowed_in": "infrared", "gruneisen_parameter": 1.74, "slope_cm-1_per_GPa": 4.0, "kinetic_energy_and_motion": "Si 69%, Cu 31%; stretches Cu–Si"}, {"frequency_cm-1": 306, "symmetry": "Eu", "allowed_in": "infrared", "gruneisen_parameter": 1.9, "slope_cm-1_per_GPa": 4.7, "kinetic_energy_and_motion": "Si 79%, Cu 16%; stretches Cu–Si"}, {"frequency_cm-1": 328, "symmetry": "Eg", "allowed_in": "Raman", "gruneisen_parameter": 1.6, "slope_cm-1_per_GPa": 4.2, "kinetic_energy_and_motion": "Si 84%, Cu 16%; stretches Cu–Si"}, {"frequency_cm-1": 446, "symmetry": "A1g", "allowed_in": "Raman", "gruneisen_parameter": 1.66, "slope_cm-1_per_GPa": 5.9, "kinetic_energy_and_motion": "Si 100%; stretches Si–Si and Cu–Si"}], "bulk_modulus_GPa": 125, "percent_change_of_axes_for_1_percent_of_volume": {"a": 0.35, "c": 0.29}}, "structure": {"cell": {"a": 3.963, "c": 9.922}, "sites": [["Y", "2a", 0, 0, 0], ["Cu", "4d", 0, 0.5, 0.25], ["Si", "4e", 0, 0, 0.3816]], "relaxed_in": "r²SCAN", "starting_structure": "a calculated one from the Materials Project"}, "ground_state": {"method": "r²SCAN", "program": "dft", "energy_above_hull_meV_per_atom": 0, "magnetic_order": "none"}, "notes_on_the_results": {"notes": ["If it's really a metal, free electrons largely hide the infrared lines.", "A separate calculation of its harmonic spectrum, by frozen waves, found no imaginary mode at its own wavevectors."]}, "run_times": {"this_property": ["r²SCAN relaxation in a fixed cell, 5 runs (5 atoms, 1,125 k-points): from 7 s (1 step) to 11 s (3 steps) on 4 vCPUs (AMD EPYC), summing to 45 s.", "r²SCAN DFPT Γ-point phonons with their ground state, 3 runs (5 atoms, 1,125 k-points): 1.9 min each on 16 vCPUs (AMD EPYC), summing to 5.8 min.", "Together these used 96 vCPU-minutes."]}}